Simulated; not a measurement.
{"formula": "NbPd3", "space_group": "I4/mmm", "property": "electron–phonon coupling and superconductivity", "method": {"name": "Harmonic phonons and their coupling to the electrons by linear response in r²SCAN, without spin–orbit coupling, and then the isotropic Eliashberg equations, with an assumed μ* of 0.13, the conventional value (arXiv:cond-mat/9604124), which we take at the phonons' root mean square energy", "program": "dft", "known_error": "In our tests on 39 superconductors it gave 0.3 to 5.5 times the measured transition temperature, and typically 1.3 times, on 20 its λ was typically 1.5 times the value inferred from experiment, and a few metals that hardly superconduct, or don't, got transitions of up to 12 K."}, "notes": ["The mesh of phonons stands for a supercell 11 Å wide. The electrons' smearing of 0.4 eV, with which the phonons were calculated, can hide a weak charge-density wave. For the sums over the Fermi surface, the phonons and their coupling were interpolated onto a much denser mesh.", "A transition temperature of zero means that none was found down to 0.1 K."], "values": {"electron_phonon_coupling_lambda": 0.25, "lambda_by_the_element_that_moves": {"Nb": 0.07, "Pd": 0.18}, "three_lowest_branches_share_of_lambda_percent": 29, "most_strongly_coupled_share_of_the_zone_that_gives_half_of_lambda_percent": 43, "superconducting_temperature_K": 0.0, "superconducting_temperature_at_other_mu_star_K": {"0.10": 0, "0.16": 0}, "superconducting_temperature_anisotropic_K": 0.0, "sommerfeld_coefficient_with_phonon_enhancement_mJ_per_K2_per_mol_of_formula_units": 5.4, "states_of_both_spins_at_fermi_level_per_eV_per_atom": 0.45, "plasma_energy_eV": 4.5, "root_mean_square_fermi_speed_1e6_m_per_s": 0.51, "coupling_weighted_logarithmic_mean_phonon_energy_meV": 17, "coupling_weighted_root_mean_square_phonon_energy_meV": 18, "lambda_times_mean_square_phonon_energy_meV2": 85, "phonon_energy_below_which_half_of_lambda_lies_meV": 18, "highest_phonon_energy_meV": 28}, "structure": {"cell": {"a": 3.901, "c": 8.027}, "sites": [["Nb", "2a", 0, 0, 0], ["Pd", "2b", 0, 0, 0.5], ["Pd", "4d", 0, 0.5, 0.25]], "relaxed_in": "r²SCAN", "starting_structure": "a measured one from the Crystallography Open Database"}, "ground_state": {"method": "r²SCAN", "program": "dft", "energy_above_hull_meV_per_atom": 0, "magnetic_order": "none"}, "notes_on_the_results": {"notes": ["With an eighth of the points on the mesh for the Fermi surface, λ comes out within 1%. The full mesh's density of states is within 3% of the converged one. The phonons' own mesh wasn't refined. At q = (0.5, 0, 0.5) in the reciprocal axes of the cell that is given, where a distortion would double the primitive cell, the phonons are merely interpolated, so an instability there could be missed."]}, "run_times": {"this_property": ["r²SCAN single point (4 atoms, 128 k-points): 7 s on 4 vCPUs (AMD EPYC).", "r²SCAN relaxation (4 atoms, 600 k-points, 4 steps): 9 s on 4 vCPUs (AMD EPYC).", "r²SCAN relaxation (4 atoms, 3,456 k-points, 4 steps): 8 s on 16 vCPUs (AMD EPYC).", "r²SCAN DFPT electron–phonon coupling with its ground state, Boltzmann resistivity and Eliashberg equations (4 atoms, 432 k-points, 16-point q-mesh, 8,192-point fine k- and q-mesh): 64 min on 16 vCPUs (AMD EPYC).", "Together these used 17 vCPU-hours."]}}